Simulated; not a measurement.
{"formula": "ScMn2BC", "space_group": "Cmcm", "property": "altermagnetism and spin splitting", "method": {"name": "r²SCAN", "program": "dft", "known_error": "Its classing of a given order agreed with a second analysis for all 137 antiferromagnets in our tests, so it is as sure as the calculated order and structure."}, "notes": ["In the calculated order, spins are opposed in all of the Mn–Mn pairs at 2.36 Å and in none at 2.46 Å. The real crystal's pattern can be another.", "The remaining notes are on the crystal's structure and ground state.", "r²SCAN can give a metal moments that are too large, or that the real one lacks, and can choose the wrong order."], "caution": "The crystal's structure or ground state is in some doubt; see the notes after the results.", "values": {"is_altermagnet": false, "largest_spin_moment_within_a_sphere_μB": 1.55, "best_other_order_less_best_altermagnet_meV_per_magnetic_atom": -57}, "structure": {"cell": {"a": 3.287, "b": 10.073, "c": 6.575}, "sites": [["Sc", "4c", 0, 0.4586, 0.25], ["Mn", "8f", 0, 0.1764, 0.0627], ["B", "4c", 0, 0.7373, 0.25], ["C", "4a", 0, 0, 0]], "relaxed_in": "r²SCAN", "starting_structure": "a calculated one from the Alexandria database"}, "ground_state": {"method": "r²SCAN", "program": "dft", "energy_above_hull_meV_per_atom": 43, "magnetic_order": "antiferromagnetic", "kind_of_order_is_decided_in_this_method": false}, "notes_on_the_results": {"notes": ["It isn't an altermagnet, since an inversion takes one spin's atoms to the other's, which makes the two spins' bands the same at every k-point. Of the orders that were searched, the best altermagnet lies 57 meV per Mn higher. That compares the best order of each sort on the structure and k-points of the search's rougher runs, and so leaves out what each gains by relaxing.", "The remaining notes are on the crystal's structure and ground state.", "The magnetic order is undecided, since the lowest states are too close to rank with confidence."]}}